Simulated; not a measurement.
{"formula": "ZrO(SO4)", "space_group": "Pnma", "property": "dielectric response", "method": {"name": "r²SCAN perturbation theory, at 0 K", "program": "dft"}, "notes": ["The indices and the reflectance, at normal incidence, hold well below the gap and above the vibrations, and the polarisability is by Clausius and Mossotti's relation. A single permittivity is a mean over directions, and the single index and the reflectance follow from the mean electronic permittivity. The principal indices are listed lowest first, and the birefringence is their spread.", "Tensors have x along a and y in the plane of a and b, and a Born tensor is that of the atom at its site's listed position, with a row for each direction of the field. An element's sites are numbered in the structure's order.", "The listed frequencies are harmonic, at Γ and transverse, with each degenerate set given once, and a negative one is imaginary. Stability away from Γ wasn't calculated.", "The remaining notes are on the crystal's structure and ground state.", "The gap in r²SCAN is typically 20 to 30% too narrow, by our tests."], "values": {"static_permittivity": null, "electronic_permittivity": 2.84, "ionic_permittivity": null, "refractive_index": 1.69, "principal_refractive_indices": [1.651, 1.67, 1.737], "birefringence": 0.086, "reflectance_below_the_gap": 0.065, "electronic_polarisability_Å3_per_formula_unit": 10.3, "static_permittivity_tensor": null, "electronic_permittivity_tensor": [[2.73, 0, 0], [0, 3.02, 0], [0, 0, 2.79]], "born_charges_e": [{"site": "Zr", "mean": 5.83, "tensor": [[5.17, 0, 0.09], [0, 6.77, 0], [0.1, 0, 5.54]]}, {"site": "S", "mean": 4.58, "tensor": [[4.91, 0, -0.16], [0, 4.17, 0], [0, 0, 4.66]]}, {"site": "O1", "mean": -2.66, "tensor": [[-1.5, -1.01, -0.85], [-1.54, -4.11, -2.44], [-0.86, -1.63, -2.38]]}, {"site": "O2", "mean": -2.07, "tensor": [[-3.96, 0, 1.13], [0, -0.95, 0], [0.86, 0, -1.29]]}, {"site": "O3", "mean": -1.98, "tensor": [[-2.21, 0, -1.34], [0, -0.94, 0], [-1.61, 0, -2.78]]}, {"site": "O4", "mean": -1.85, "tensor": [[-1.21, -0.56, -0.43], [-0.49, -2.47, -1.11], [-0.38, -1.22, -1.88]]}], "infrared_active_frequencies_cm-1": [-40, 80, 102, 145, 150, 152, 168, 177, 197, 204, 211, 224, 238, 251, 288, 323, 336, 411, 424, 425, 597, 609, 612, 618, 626, 634, 856, 866, 1082, 1091, 1093, 1102, 1151, 1193, 1222], "permittivity_that_each_adds": null, "other_optical_frequencies_cm-1": [-55, 15, 23, 45, 73, 81, 93, 104, 115, 122, 127, 159, 160, 173, 176, 178, 209, 231, 258, 279, 308, 309, 327, 338, 417, 428, 432, 434, 437, 593, 607, 612, 614, 614, 615, 634, 634, 1084, 1091, 1105, 1108, 1111, 1155, 1156, 1161, 1261], "highest_polar_longitudinal_frequency_cm-1": 1276}, "structure": {"cell": {"a": 11.675, "b": 5.563, "c": 6.964}, "sites": [["Zr", "4c", 0.0607, 0.25, 0.1618], ["S", "4c", 0.3462, 0.25, 0.9733], ["O", "4a", 0, 0, 0], ["O", "4c", 0.2253, 0.25, 0.0348], ["O", "4c", 0.4182, 0.25, 0.1476], ["O", "8d", 0.1318, 0.532, 0.3618]], "relaxed_in": "r²SCAN", "starting_structure": "a guess, made by putting other elements into another crystal's structure, and relaxing or resizing it with learned potentials"}, "ground_state": {"method": "r²SCAN", "program": "dft", "energy_above_hull_meV_per_atom": 4, "magnetic_order": "none"}, "notes_on_the_results": {"notes": ["The static permittivity is too unsure to count as a result. A vibration at Γ is imaginary, at 55i cm⁻¹, so in r²SCAN the crystal would distort, unless zero-point motion or heat holds it. The ions' response holds only at a minimum. Moving the atoms along the vibration at 55i cm⁻¹ would lower the space group to P2_12_12_1. From the electrons and the real vibrations alone, the static permittivity would be 8.38 along a, 13.7 along b and 8.71 along c, with a mean of 10.3.", "The lowest optical vibration's kinetic energy is 97% O, and the highest one's 61% O and 39% S.", "By site, the lowest vibration's kinetic energy is 56% O4 and 35% O1.", "The structure's symmetry forbids piezoelectricity."], "on_the_method": {"known_error": "In our tests against measurements, in r²SCAN, electronic permittivities under 5, in transition metals' compounds, were typically 10% off (4 crystals)."}}, "run_times": {"this_property": ["r²SCAN DFPT Γ-point phonons, permittivity and Born charges with their ground state (28 atoms, 24 k-points, further k-points of its own for the field's response): 91 s on 16 vCPUs (AMD EPYC)."]}}